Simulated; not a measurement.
{"formula": "Tl2Cu3RuF12", "space_group": "C2/m", "property": "refractive index and optical absorption", "method": {"name": "r²SCAN by independent particles, moved to HSE06's gap, without excitons, local fields, phonons or spin–orbit coupling", "program": "dft", "known_error": "We have no test on magnets, and in our tests on 54 other crystals with direct gaps over 1.2 eV, it missed the refractive index measured below the gap by 3% on average."}, "notes": ["Spin–orbit coupling, which is left out, may change the gap and this spectrum.", "The onsets share the error of HSE06's gap. In our tests on 44 magnetic insulators of 3d metals, HSE06 missed the measured gap, mostly an edge of absorption, by 0.7 eV on average, and was usually too wide.", "The remaining notes are on the crystal's structure and ground state.", "The magnetic orders were compared without spin–orbit coupling, which is strong on Ru, and can change which is lowest.", "r²SCAN can choose the wrong magnetic order, or give one to a crystal that really has none."], "caution": "Some of these results are doubtful; see the notes after them.", "structure": {"cell": {"a": 12.132, "b": 7.094, "c": 7.777, "beta": 122.11}, "sites": [["Tl", "4i", 0.3631, 0, 0.6961], ["Cu", "2a", 0, 0, 0], ["Cu", "4e", 0.25, 0.25, 0], ["Ru", "2c", 0, 0, 0.5], ["F", "4i", 0.0809, 0, 0.3411], ["F", "4i", 0.3173, 0, 0.0426], ["F", "8j", 0.1233, 0.1939, 0.0638], ["F", "8j", 0.1225, 0.1945, 0.6591]], "relaxed_in": "r²SCAN", "starting_structure": "a calculated one from the Alexandria database"}, "values": {"refractive_index_at_long_wavelengths": 1.68, "electronic_permittivity": 2.84, "refractive_index_at_589_nm": 1.74, "refractive_index_at_589_nm_by_polarisation": {"at 18° from c": 1.71, "along b": 1.74, "at 14° from a": 1.75}, "birefringence_at_long_wavelengths": 0.039, "birefringence_at_589_nm": 0.035, "abbe_number": null, "onset_of_direct_absorption_at_1_per_μm_eV": 2.57, "onset_above_band_gap_eV": 0.09, "onset_of_direct_absorption_at_10_per_μm_eV": 3.66, "direct_absorption_at_589_nm_per_μm": 0, "efficiency_of_an_ideal_solar_cell_0.5_μm_thick_by_direct_absorption_percent": 8.1}, "ground_state": {"method": "r²SCAN", "program": "dft", "energy_above_hull_meV_per_atom": 19, "magnetic_order": "ferrimagnetic"}, "notes_on_the_results": {"notes": ["Every transition is moved up by 2.10 eV, which makes the least direct gap 2.56 eV, as in HSE06. The band gap in HSE06 is 2.48 eV, and without phonons nothing is absorbed between the two.", "The transition across r²SCAN's least direct gap, at Γ, is forbidden or nearly so: its Kane energy 2|p|²/m is under 0.01 eV. No transition at that point up to 3.0 eV higher has a mean Kane energy of 1 eV.", "The polarisations' onsets lie close together: their spread, from where one reaches 1 per μm to where all do, is 0.04 eV.", "Up to 10 eV, the mean ε₂, smoothed by 0.1 eV, has 6 peaks, of which the lowest in energy and the most prominent are 0.37 at 2.7 eV, 1.1 at 3.7 eV, 1.8 at 7.1 eV and 4.2 at 9.1 eV.", "The mean index rises by 0.1293 from 656 to 486 nm, for an Abbe number of 5.7, which doesn't count, since the crystal absorbs at or near those wavelengths.", "Sunlight (AM1.5G) offers 6.5 mA/cm² above the band gap of 2.48 eV, of which a film 500 nm thick on a mirror, with no reflection at its front, absorbs 4.1 by direct transitions. With only the radiative loss of a perfect absorber with that gap, a film's efficiency would be 8.1%. That is as uncertain as the absorption near the edge.", "The shift exceeds the gap that it corrects, so the strength of the absorption near the edge is uncertain. Where that absorption is strong, the index is uncertain too, even at long wavelengths. In a magnet one shift for all transitions is crude, and those within an ion's own shell, which colour many such crystals, are missing. With Tl, spin–orbit coupling could lower the edge by anything from almost nothing to about 1.2 eV, and no value from this spectrum is corrected for that. If p, d or f levels of Tl form a band edge, spin–orbit coupling mixes them, which can brighten a weak or forbidden transition, though not one that parity forbids.", "The remaining notes are on the crystal's structure and ground state.", "The crystal's relaxation began in space group R-3m with 18 atoms in the primitive cell, and didn't keep that symmetry.", "Without a U, the gap in r²SCAN of a compound with moments on an open d shell can be several times too narrow."]}, "run_times": {"this_property": ["HSE06 single point with band energies (18 atoms, 3×3×3 k-mesh, bands at 5 k-points, spin-polarised): 1.9 min on 16 vCPUs (Intel Xeon).", "r²SCAN single point with independent-particle optics (18 atoms, 200 k-points, 157 bands, k·p interpolation between the k-points, spin-polarised): 2.1 min on 16 vCPUs (Intel Xeon).", "r²SCAN single point with independent-particle optics (18 atoms, 200 k-points, 1 k-point for the optics, 27 empty bands, spin-polarised): 2.0 min on 16 vCPUs (Intel Xeon).", "Together these used 96 vCPU-minutes."]}}